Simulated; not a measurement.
{"title": "First ligand exchange, on hydroxylated bixbyite Y₂O₃(111), with 3.1 bridging OH per nm²: Y(EtCp)₃ binds at O–H and loses EtCp as EtCpH", "sort": "first ligand exchange", "process": "Steps of this sort occur in a precursor's half-cycle of atomic layer deposition. These molecules and this surface are one of many combinations that were calculated for comparison, and need not be a working process.", "equation": "O–H* + Y(EtCp)₃ → O–Y(EtCp)₂* + EtCpH", "notation": "A star marks what is bound to the surface. EtCp is ethylcyclopentadienyl.", "surface": "hydroxylated bixbyite Y₂O₃(111), with 3.1 bridging OH per nm²", "molecules": ["Y(EtCp)₃, tris(ethylcyclopentadienyl)yttrium", "EtCpH, 1-ethylcyclopentadiene"], "series": [{"series": "on several surfaces: Y(EtCp)₃ binds at X–H and loses EtCp as EtCpH", "what_changes": "the surface", "here": "hydroxylated bixbyite Y₂O₃(111), with 3.1 bridging OH per nm²"}, {"series": "on hydroxylated bixbyite Y₂O₃(111), with 3.1 bridging OH per nm²: YL₃ binds at O–H and loses L as HL", "what_changes": "the ligand L", "here": "EtCp"}], "method": {"slab": "The slab was cut from the bulk crystal, with 3 trilayers, of which the lowest is held. Water was split on it, at places that were sought with the learned potential PET-MAD and ranked in r²SCAN+rVV10. Its back has the same ending, which is held too. The cell has r²SCAN+rVV10's own lattice constants. For this record DFT relaxed all but the 49 held atoms of the slab's 138 (Y₄₈H₁₂O₇₈), in a periodic cell of 14.97 by 14.97 Å at 120° (1.94 nm²) that is 30 Å high.", "dft": "Plane-wave PAW DFT in our DFT code, with a cutoff of 540 eV (around which the plane waves fade out), the Γ point alone, Gaussian smearing of 0.01 eV and a dipole correction. Each gas is one molecule in a box, at the same cutoff. Structures were converged on r²SCAN+rVV10's own forces, to 0.03 eV/Å unless a doubt says otherwise, by our optimiser, in which a learned potential only chooses the next point. Each energy is then a single point with a search for lower electronic states, magnetic ones included. The values in HSE06-D3(BJ), rev-vdW-DF2, RPBE and ωB97M-V are such single points on r²SCAN+rVV10's structures, and not those methods' own minima or saddles. RPBE has no dispersion term, so can put a state that dispersion binds, as it does a large adsorbed molecule, far too high.", "search": "Paths were searched with the potential PET-MAD (PET-MAD-S 1.6, learned from r²SCAN without spin), with D3(BJ) added. From 16 choices of reacting atoms it relaxed 288 poses with the bonds half made, tried to climb from 33 of them to saddles, and drove the bonds from 20 other starts, and found 39 paths, repeats included. The choices were of these sorts: at an OH bonded to three Y, with that group's own hydrogen; at an OH bonded to three Y, with the proton of a neighbour, an OH bonded to three Y; at an O atom bonded to four Y, with the proton of a neighbour, an OH bonded to three Y; at an OH bonded to three Y, with that group's own hydrogen, from a start that also touches an O atom bonded to four Y; at an OH bonded to three Y, with that group's own hydrogen, from a start that also touches an OH bonded to three Y; at an OH bonded to three Y, with that group's own hydrogen, from a start that also touches an O atom bonded to three Y. A second learned potential made 192 further searches for saddles and relaxed 200 poses of the adsorbed gas. 8 of the lowest paths were then tried in DFT. The record gives one that runs downhill from the gas if there is one, and otherwise the lowest, preferring those without side reactions. Each saddle has a negative curvature in DFT, and was followed down on both sides. A lower path, or another reaction altogether, may exist. Any barrier between the gas and the path's start wasn't searched for in DFT.", "zero_point_terms": "They are harmonic, from the vibrations of 18 atoms at and around the reacting bonds, with all the others held. Each is for r²SCAN+rVV10's own states, and needn't suit a method whose value is between others. None is given for a value whose free molecule isn't wholly among those atoms.", "warnings": "The optimiser's points go through the program's interface for dynamics, which can warn of a trajectory's energy whenever the search jumps to an unrelated structure. A real change of electronic state at a given structure shows against its single point, and is then listed as a doubt."}, "known_errors": ["This sort of step missed our check against measurements. Against 4 measured apparent activation energies, of silanes with silica's OH and of water with Al–CH₃, with zero-point terms added, r²SCAN+rVV10 was off by 0.27 eV on average (31% of their mean size), and too low in 2. On the same structures the error was 0.26 eV (30%) in HSE06-D3(BJ), 0.28 eV (33%) in rev-vdW-DF2, 0.48 eV (56%) in RPBE. Of 5 differences over 0.3 eV between those cases, r²SCAN+rVV10 had the right sign in 3, and was off by 0.45 eV (55%) on average. One reference was measured in supercritical CO₂, and one is our slope through two measured rates. No barrier of a metal precursor, or on a nitride, was checked. As a rough test of energies, one molecule's ligand exchanges in r²SCAN+rVV10 released this share of a whole cycle's measured heat, which includes the film's condensation: 72% for Al₂O₃.", "In 97 random steps of this kind, searched with one potential, a second search with twice the tries found a path more than 0.1 eV lower, or one with no barrier, in 16, where barriers averaged 0.9 eV. Three slower ones hadn't ended, and neither search can find a mechanism that wasn't among its routes.", "On our structures, mostly of non-metals, VASP's single points repeated 133 of r²SCAN+rVV10's barriers to 0.008 eV on average (1% of their mean size), and 159 reaction energies to 0.012 eV (1%). A finer k-mesh moved such values by under 0.01 eV on average (under 1%), and by 0.17 eV at most.", "Energies are electronic ones, extrapolated to no smearing, with no zero-point, thermal or entropy terms and no spin–orbit coupling. They hold for this slab and coverage, and the slab's size wasn't varied for this case."], "reacting_bonds": {"site_and_mechanism": "at an OH bonded to three Y, with that group's own hydrogen", "bonds_to_form": ["H138–C140", "Y139–O132"], "bonds_to_break": ["O132–H138"], "bonds_free_to_break_or_stay": ["Y139–C140", "Y139–C141", "Y139–C144", "Y139–C145", "Y139–C146"]}, "outcome": "One saddle was found on the path. The path's largest rise is from intermediate 1 to the products apart.", "values": [{"quantity": "barrier", "definition": "The energy of the saddle less that of intermediate 1.", "eV": null, "withheld_because": ["In intermediate 1, Y139–C140, Y139–C141, Y139–C144 and Y139–C146 parted, so that isn't a state of the whole gas."]}, {"quantity": "saddle's energy from the gas", "definition": "The energy of the saddle less that of the reactants apart. It's negative where the saddle lies below the gas's level.", "eV": {"r²SCAN+rVV10": -0.88, "HSE06-D3(BJ)": -1.27, "rev-vdW-DF2": -0.65, "RPBE": 1.61, "ωB97M-V": -0.66}, "agreement": "The slab's 4 methods with dispersion agree on the sign, and span 0.62 eV, or 70% of r²SCAN+rVV10's value. RPBE, without dispersion, has the opposite sign to r²SCAN+rVV10."}, {"quantity": "reverse barrier", "definition": "The energy of the saddle less that of the path's end.", "eV": {"r²SCAN+rVV10": 0.59, "HSE06-D3(BJ)": 0.63, "rev-vdW-DF2": 0.59, "RPBE": 0.76, "ωB97M-V": 0.82}, "agreement": "The slab's 4 methods with dispersion span 0.23 eV, or 39% of r²SCAN+rVV10's value.", "zero_point_term_to_add_eV": {"r²SCAN+rVV10": -0.16}}, {"quantity": "largest rise", "definition": "Each method's own largest rise from one state to a later one, between the reactants and the products, among the states that it calculated. In r²SCAN+rVV10 it's from intermediate 1 to the products apart.", "eV": null, "withheld_because": ["In intermediate 1, Y139–C140, Y139–C141, Y139–C144 and Y139–C146 parted, so that isn't a state of the whole gas."]}, {"quantity": "adsorption energy", "definition": "The energy of intermediate 1 less that of the reactants apart. In that state a ligand has largely left its centre, so the gas isn't merely adsorbed. Only places near the reacting sites were searched.", "eV": null, "withheld_because": ["In intermediate 1, Y139–C140, Y139–C141, Y139–C144 and Y139–C146 parted, so that isn't a state of the whole gas."]}, {"quantity": "reaction energy", "definition": "The energy of the products apart less that of the reactants apart. It's negative where the step releases energy. The surface after was relaxed from this path's end, and may not be in its lowest form.", "eV": {"r²SCAN+rVV10": -0.39, "HSE06-D3(BJ)": -0.74, "rev-vdW-DF2": -0.33, "RPBE": 0.3, "ωB97M-V": -0.36}, "agreement": "The slab's 4 methods with dispersion agree on the sign, and span 0.41 eV, or 105% of r²SCAN+rVV10's value. RPBE, without dispersion, has the opposite sign to r²SCAN+rVV10."}, {"quantity": "reaction energy to the lowest product found", "definition": "The same equation's energy, to the lowest product of a separate search over sites and conformers, which a learned potential proposed and DFT relaxed. No path to that product was calculated. This case's series take this value. Its route or site, before it relaxed: at an OH bonded to three Y, with that group's own hydrogen, from a start that also touches an OH bonded to three Y. In it O128 is bonded to Y139, Y108, Y106 and Y117; O130 is bonded to H136, Y139 and Y117.", "eV": {"r²SCAN+rVV10": -0.95, "HSE06-D3(BJ)": -1.3, "rev-vdW-DF2": -0.82, "RPBE": 0.02, "ωB97M-V": -0.92}, "agreement": "The slab's 4 methods with dispersion agree on the sign, and span 0.48 eV, or 51% of r²SCAN+rVV10's value."}, {"quantity": "reaction energy before anything leaves", "definition": "The energy of the path's end less that of the reactants apart.", "eV": {"r²SCAN+rVV10": -1.47, "HSE06-D3(BJ)": -1.9, "rev-vdW-DF2": -1.25, "RPBE": 0.85, "ωB97M-V": -1.48}, "agreement": "The slab's 4 methods with dispersion agree on the sign, and span 0.65 eV, or 44% of r²SCAN+rVV10's value. RPBE, without dispersion, has the opposite sign to r²SCAN+rVV10."}, {"quantity": "desorption energy of what leaves", "definition": "The energy of the products apart less that of the path's end. It includes the surface's relaxation afterwards, and no barrier to it was searched for.", "eV": {"r²SCAN+rVV10": 1.08, "HSE06-D3(BJ)": 1.17, "rev-vdW-DF2": 0.92, "RPBE": -0.55, "ωB97M-V": 1.12}, "agreement": "The slab's 4 methods with dispersion agree on the sign, and span 0.25 eV, or 23% of r²SCAN+rVV10's value. RPBE, without dispersion, has the opposite sign to r²SCAN+rVV10."}], "rate_constants": {"about": "log₁₀ of rates in s⁻¹ over one saddle at one site, by harmonic transition-state theory. Each takes its method's energies, and r²SCAN+rVV10's quantum vibrations of the atoms that the zero-point terms cover, with those under 50 cm⁻¹ raised to that. The spread is that of the methods with dispersion. It isn't the whole error, since tunnelling, other paths, anharmonic motion and the other atoms' entropy are left out. None is given where a barrier is too low for the theory, or from a molecule that the method binds by under 3kT. They haven't been checked against measurements, and aren't rates of growth or etching.", "tables": [{"of": "Backwards from the path's end over the saddle. The molecule can desorb instead, so this doesn't rank gases by how readily they react.", "rates": [{"celsius": 100, "log10_per_second": {"r²SCAN+rVV10": 6.9, "HSE06-D3(BJ)": 6.4, "rev-vdW-DF2": 6.9, "RPBE": null, "ωB97M-V": 3.9}, "spread_in_decades": 3.0}, {"celsius": 200, "log10_per_second": {"r²SCAN+rVV10": 8.2, "HSE06-D3(BJ)": 7.8, "rev-vdW-DF2": 8.2, "RPBE": null, "ωB97M-V": 5.9}, "spread_in_decades": 2.3}, {"celsius": 300, "log10_per_second": {"r²SCAN+rVV10": 9.1, "HSE06-D3(BJ)": 8.8, "rev-vdW-DF2": 9.1, "RPBE": null, "ωB97M-V": 7.1}, "spread_in_decades": 2.0}, {"celsius": 400, "log10_per_second": {"r²SCAN+rVV10": 9.7, "HSE06-D3(BJ)": 9.4, "rev-vdW-DF2": 9.7, "RPBE": null, "ωB97M-V": 8.1}, "spread_in_decades": 1.6}]}]}, "notes": ["Where two minima follow each other on the path, the saddle between them wasn't located. They can differ in conformation or in bonding."], "states": {"about": "All of these are r²SCAN+rVV10's, unless a key names another method. An atom's number is its place in the cell, and a bonded neighbour is any atom within about 1.3 times the sum of the covalent radii, which at a saddle can be a mere contact. Energies count from the surface before the step, with any arriving gas far away. An imaginary wavenumber is from DFT's curvature along a direction that the optimiser's model gave, so its size is a lower limit. Stiff vibrations are the harmonic ones above 1300 cm⁻¹, of the atoms around the reacting bonds alone. A slab's gap and edges are those of the whole thin slab at its k-points, surface states and underside included, so they aren't the material's own. Where a molecule has no bound empty level, its LUMO is a state of its box. The dipole is the whole cell's, and is positive where its positive end is on top.", "in_order": [{"state": "the surface before the step", "is": "a minimum", "lengths_Å": {"O132–H138": 0.96}, "stiff_vibrations_per_cm": [3839], "bonded_neighbours_Å": {"O132": "H138 0.96, Y116 2.41, Y111 2.50, Y102 2.79", "H138": "O132 0.96"}, "bader_charges_e": {"O132": -1.35, "H138": 0.54}, "gap_eV": {"r²SCAN+rVV10": 3.87, "HSE06-D3(BJ)": 4.67}, "band_edges_from_the_vacuum_eV": {"r²SCAN+rVV10": {"highest_filled": -5.13, "lowest_empty": -1.26}, "HSE06-D3(BJ)": {"highest_filled": -5.8, "lowest_empty": -1.14}}, "dipole_e_Å": 0.03}, {"state": "the arriving gas", "is": "a molecule of YC₂₁H₂₇", "lengths_Å": {"Y139–C140": 2.73, "Y139–C141": 2.71, "Y139–C144": 2.66, "Y139–C145": 2.65, "Y139–C146": 2.68}, "bonded_neighbours_Å": {"Y139": "15 C at 2.65 to 2.73", "C140": "H147 1.08, C141 1.41, C146 1.41, Y139 2.73", "C141": "C140 1.41, C144 1.42, C142 1.50, Y139 2.71", "C144": "H153 1.08, C145 1.41, C141 1.42, Y139 2.66", "C145": "H154 1.08, C144 1.41, C146 1.42, Y139 2.65", "C146": "H155 1.08, C140 1.41, C145 1.42, Y139 2.68"}, "bader_charges_e": {"Y139": 1.95, "C140": -0.12, "C141": -0.14, "C144": -0.17, "C145": -0.15, "C146": -0.18}, "homo_lumo_gap_eV": {"r²SCAN+rVV10": 2.91, "HSE06-D3(BJ)": 3.64}}, {"state": "the path's start", "is": "a minimum", "energy_eV": -1.61, "lengths_Å": {"H138–C140": 2.32, "Y139–O132": 2.36, "O132–H138": 0.97, "Y139–C140": 2.93, "Y139–C141": 2.98, "Y139–C144": 2.85, "Y139–C145": 2.7, "Y139–C146": 2.78}, "other_bonds_since_the_reactants": "Y102–O132 parted"}, {"state": "intermediate 1", "is": "a minimum", "lengths_Å": {"H138–C140": 2.29, "Y139–O132": 2.3, "O132–H138": 0.98, "Y139–C140": 4.03, "Y139–C141": 3.97, "Y139–C144": 3.2, "Y139–C145": 2.65, "Y139–C146": 3.31}, "bonded_neighbours_Å": {"O132": "H138 0.98, Y139 2.30, Y111 2.47, Y116 2.62", "H138": "O132 0.98", "Y139": "O132 2.30, 11 C at 2.64 to 2.72", "C140": "H147 1.09, C146 1.41, C141 1.43, Y102 2.97", "C141": "C144 1.39, C140 1.43, C142 1.50", "C144": "H153 1.08, C141 1.39, C145 1.42", "C145": "H154 1.09, C146 1.42, C144 1.42, Y139 2.65", "C146": "H155 1.08, C140 1.41, C145 1.42"}, "bader_charges_e": {"O132": -1.38, "H138": 0.56, "Y139": 2.01, "C140": -0.22, "C141": -0.06, "C144": -0.09, "C145": -0.25, "C146": -0.1}, "gap_eV": {"r²SCAN+rVV10": 3.02, "HSE06-D3(BJ)": 3.47}, "dipole_e_Å": -0.49, "other_bonds_since_the_reactants": "Y102–C140 and Y102–H147 formed, and Y102–O132 parted"}, {"state": "the saddle", "is": "a saddle", "energy_eV": -0.88, "lengths_Å": {"H138–C140": 1.38, "Y139–O132": 2.19, "O132–H138": 1.34, "Y139–C140": 3.23, "Y139–C141": 3.93, "Y139–C144": 3.9, "Y139–C145": 3.23, "Y139–C146": 2.77}, "angles_deg": {"O132–H138–C140": 165, "Y139–C140–H138": 47, "H138–O132–Y139": 87, "C140–Y139–O132": 56, "C141–Y139–O132": 68, "C144–Y139–O132": 88, "C145–Y139–O132": 98, "C146–Y139–O132": 78}, "imaginary_wavenumber_per_cm": 1279, "bonded_neighbours_Å": {"O132": "Y139 2.19, Y116 2.41, Y111 2.50", "H138": "C140 1.38", "Y139": "O132 2.19, 11 C at 2.64 to 2.77", "C140": "H147 1.10, H138 1.38, C141 1.46, C146 1.47", "C141": "C144 1.37, C140 1.46, C142 1.49", "C144": "H153 1.08, C141 1.37, C145 1.43", "C145": "H154 1.08, C146 1.38, C144 1.43", "C146": "H155 1.08, C145 1.38, C140 1.47, Y139 2.77"}, "bader_charges_e": {"O132": -1.39, "H138": 0.37, "Y139": 2.01, "C140": -0.27, "C141": -0.04, "C144": -0.05, "C145": -0.07, "C146": -0.18}, "gap_eV": {"r²SCAN+rVV10": 3.53, "HSE06-D3(BJ)": 4.14}, "dipole_e_Å": -0.29, "other_bonds_since_the_reactants": "Y102–O132 parted"}, {"state": "the path's end", "is": "a minimum", "energy_eV": -1.47, "lengths_Å": {"H138–C140": 1.11, "Y139–O132": 2.08, "O132–H138": 2.82, "Y139–C140": 3.61, "Y139–C141": 4.36, "Y139–C144": 4.18, "Y139–C145": 3.27, "Y139–C146": 2.82}, "bonded_neighbours_Å": {"O132": "Y139 2.08, Y116 2.32, Y111 2.37", "H138": "C140 1.11", "Y139": "O132 2.08, 11 C at 2.66 to 2.82", "C140": "H147 1.10, H138 1.11, C146 1.49, C141 1.50", "C141": "C144 1.35, C142 1.49, C140 1.50", "C144": "H153 1.08, C141 1.35, C145 1.46", "C145": "H154 1.08, C146 1.36, C144 1.46", "C146": "H155 1.08, C145 1.36, C140 1.49, Y139 2.82"}, "bader_charges_e": {"O132": -1.44, "H138": 0.01, "Y139": 2.0, "C140": -0.05, "C141": -0.03, "C144": -0.03, "C145": -0.05, "C146": -0.14}, "gap_eV": {"r²SCAN+rVV10": 2.79, "HSE06-D3(BJ)": 3.59}, "dipole_e_Å": -0.05, "other_bonds_since_the_reactants": "Y102–O132 parted"}, {"state": "the surface after the step", "is": "a minimum", "lengths_Å": {"Y139–O132": 2.06}, "bonded_neighbours_Å": {"O132": "Y139 2.06, Y116 2.32, Y111 2.37", "Y139": "O132 2.06, 10 C at 2.65 to 2.67"}, "bader_charges_e": {"O132": -1.45, "Y139": 2.02}, "gap_eV": {"r²SCAN+rVV10": 3.54, "HSE06-D3(BJ)": 4.32}, "band_edges_from_the_vacuum_eV": {"r²SCAN+rVV10": {"highest_filled": -5.24, "lowest_empty": -1.71}, "HSE06-D3(BJ)": {"highest_filled": -5.68, "lowest_empty": -1.36}}, "dipole_e_Å": -0.12, "other_bonds_since_the_reactants": "Y102–O132 parted"}, {"state": "the leaving gas", "is": "a molecule of C₇H₁₀", "lengths_Å": {"H138–C140": 1.1}, "bonded_neighbours_Å": {"H138": "C140 1.10", "C140": "H138 1.10, H147 1.10, C146 1.50, C141 1.50", "C141": "C144 1.35, C142 1.49, C140 1.50", "C144": "H153 1.08, C141 1.35, C145 1.46", "C145": "H154 1.08, C146 1.35, C144 1.46", "C146": "H155 1.08, C145 1.35, C140 1.50"}, "bader_charges_e": {"H138": 0.02, "C140": 0.01, "C141": -0.04, "C144": -0.05, "C145": -0.04, "C146": -0.05}, "homo_lumo_gap_eV": {"r²SCAN+rVV10": 3.97, "HSE06-D3(BJ)": 4.79}}]}, "structures": {"about": "Positions in Å of the reacting groups and the atoms that hold them, with the vacuum along +z. The slab is periodic in its plane, so two bonded atoms may be printed a cell apart. The minima and saddles are r²SCAN+rVV10's.", "the path's start": "Y111 -3.78 6.53 14.44; Y116 -5.82 9.70 14.59; O132 -4.27 8.37 16.09; H138 -3.44 8.87 16.12; Y139 -4.22 8.29 18.44; C140 -2.12 10.12 17.55; C141 -1.37 8.96 17.89; C142 -0.39 8.23 17.02; C143 1.00 8.87 17.04; C144 -1.54 8.75 19.27; C145 -2.39 9.75 19.79; C146 -2.73 10.62 18.72; H147 -2.09 10.69 16.62; H148 -0.78 8.20 15.99; H149 -0.31 7.18 17.34; H150 1.72 8.28 16.46; H151 0.94 9.89 16.64; H152 1.38 8.95 18.06; H153 -1.09 7.95 19.85; H154 -2.68 9.87 20.82; H155 -3.30 11.52 18.79; C156 -4.82 5.93 19.81; C157 -5.00 5.46 18.50; C158 -6.18 4.68 17.99; C159 -5.81 3.20 17.79; C160 -3.74 5.55 17.84; C161 -2.80 6.04 18.76; C162 -3.46 6.30 19.98; H163 -5.58 5.95 20.57; H164 -7.01 4.75 18.70; H165 -6.53 5.07 17.03; H166 -6.65 2.65 17.34; H167 -4.92 3.11 17.16; H168 -5.56 2.73 18.74; H169 -3.50 5.17 16.86; H170 -1.75 6.17 18.56; H171 -3.02 6.67 20.89; C172 -6.38 8.73 20.01; C173 -6.98 8.52 18.74; C174 -7.96 7.45 18.38; C175 -9.38 7.99 18.21; C176 -6.64 9.63 17.93; C177 -5.85 10.52 18.70; C178 -5.68 9.96 19.98; H179 -6.49 8.08 20.86; H180 -7.67 6.95 17.45; H181 -7.95 6.68 19.16; H182 -9.43 8.67 17.36; H183 -9.71 8.51 19.11; H184 -10.08 7.17 18.01; H185 -7.05 9.78 16.94; H186 -5.44 11.47 18.38; H187 -5.14 10.40 20.80", "the saddle": "Y111 -3.78 6.59 14.47; Y116 -5.79 9.67 14.62; O132 -4.32 8.43 16.07; H138 -3.22 9.06 16.52; Y139 -4.77 7.99 18.18; C140 -2.32 9.86 17.19; C141 -1.08 9.25 17.67; C142 0.02 8.75 16.80; C143 1.35 8.51 17.50; C144 -1.14 9.13 19.04; C145 -2.37 9.70 19.50; C146 -3.07 10.17 18.41; H147 -2.23 10.73 16.52; H148 0.15 9.47 15.97; H149 -0.32 7.81 16.32; H150 2.13 8.20 16.80; H151 1.69 9.41 18.01; H152 1.26 7.72 18.25; H153 -0.41 8.66 19.68; H154 -2.68 9.76 20.53; H155 -3.95 10.80 18.45; C156 -4.53 5.88 19.82; C157 -4.80 5.31 18.56; C158 -5.96 4.42 18.20; C159 -5.53 2.97 18.00; C160 -3.68 5.57 17.73; C161 -2.74 6.31 18.47; C162 -3.27 6.52 19.76; H163 -5.18 5.83 20.68; H164 -6.72 4.48 18.98; H165 -6.43 4.77 17.27; H166 -6.37 2.35 17.66; H167 -4.72 2.90 17.27; H168 -5.15 2.54 18.93; H169 -3.51 5.15 16.74; H170 -1.78 6.66 18.11; H171 -2.78 7.04 20.58; C172 -6.82 8.17 19.91; C173 -7.42 8.06 18.64; C174 -8.34 6.96 18.19; C175 -9.78 7.43 17.98; C176 -7.15 9.27 17.95; C177 -6.38 10.10 18.79; C178 -6.15 9.41 20.00; H179 -6.87 7.42 20.69; H180 -8.00 6.49 17.26; H181 -8.32 6.16 18.94; H182 -9.85 8.14 17.15; H183 -10.17 7.91 18.89; H184 -10.42 6.58 17.74; H185 -7.52 9.49 16.96; H186 -6.05 11.10 18.56; H187 -5.60 9.78 20.86", "the path's end": "Y111 -3.79 6.62 14.48; Y116 -5.75 9.64 14.66; O132 -4.30 8.38 15.97; H138 -1.58 8.97 16.37; Y139 -4.31 8.12 18.03; C140 -1.26 9.79 17.05; C141 -0.11 9.31 17.87; C142 1.18 8.87 17.26; C143 2.15 8.17 18.19; C144 -0.47 9.34 19.17; C145 -1.83 9.86 19.28; C146 -2.32 10.13 18.04; H147 -1.01 10.68 16.44; H148 1.67 9.77 16.84; H149 0.96 8.22 16.39; H150 3.05 7.90 17.64; H151 2.44 8.81 19.02; H152 1.70 7.26 18.60; H153 0.13 9.03 20.01; H154 -2.34 10.04 20.21; H155 -3.23 10.66 17.80; C156 -3.91 6.09 19.78; C157 -4.30 5.47 18.57; C158 -5.51 4.60 18.34; C159 -5.14 3.13 18.13; C160 -3.25 5.68 17.63; C161 -2.25 6.45 18.26; C162 -2.66 6.70 19.59; H163 -4.48 6.08 20.70; H164 -6.19 4.70 19.18; H165 -6.04 4.94 17.45; H166 -6.03 2.53 17.91; H167 -4.43 3.02 17.30; H168 -4.66 2.72 19.02; H169 -3.16 5.22 16.66; H170 -1.31 6.75 17.81; H171 -2.09 7.24 20.34; C172 -6.17 8.45 19.93; C173 -6.88 8.37 18.71; C174 -7.80 7.25 18.29; C175 -9.24 7.69 18.08; C176 -6.61 9.56 17.99; C177 -5.72 10.35 18.75; C178 -5.44 9.65 19.96; H179 -6.20 7.70 20.71; H180 -7.44 6.78 17.37; H181 -7.75 6.47 19.05; H182 -9.31 8.39 17.24; H183 -9.64 8.17 18.98; H184 -9.86 6.83 17.83; H185 -7.07 9.81 17.04; H186 -5.34 11.33 18.51; H187 -4.83 10.01 20.77"}, "run_times": ["search for the step's paths with the learned potential PET-MAD and D3(BJ) (187 atoms): 13,711 s on 16 vCPUs (AMD EPYC).", "first guesses at the step's saddles with the learned potential PET-MAD and D3(BJ) (187 atoms): 993 s on 16 vCPUs (AMD EPYC).", "searches for saddles and their ends with a learned potential, and not DFT, 3 runs (187 atoms): 29 to 377 s each on one shared H100.", "turning groups about their bonds, with no energies: 6 s on 4 vCPUs (Intel Xeon).", "relaxations with a learned potential, and not DFT, 2 runs (170 to 187 atoms): 44 to 56 s each on one shared H100.", "checks of the proposed structures with the learned potential PET-MAD and D3(BJ), 2 runs (187 atoms): 99 to 829 s each on 8 vCPUs (AMD EPYC, Intel Xeon).", "r²SCAN+rVV10 relaxation in our DFT code, with the learned potential PET-MAD choosing the steps, 10 runs (138 to 187 atoms): 57 to 535 s each on 16 vCPUs (AMD EPYC, Intel Xeon).", "r²SCAN+rVV10 single point in our DFT code, with a search for lower electronic states, 14 runs (138 to 187 atoms): 129 to 731 s each on 16 vCPUs (AMD EPYC, AMD EPYC 9755, Intel Xeon, Intel Xeon Platinum 8488C).", "r²SCAN+rVV10 relaxation of a molecule in our DFT code, with the learned potential PET-MAD choosing the steps (49 atoms): 67 s on 16 vCPUs (AMD EPYC).", "r²SCAN+rVV10 single point of a molecule in our DFT code, with a search for lower electronic states (49 atoms): 54 s on 16 vCPUs (AMD EPYC).", "r²SCAN+rVV10 search for saddles and their ends in our DFT code, with the learned potential PET-MAD choosing the steps, 3 runs (187 atoms): 883 to 2,184 s each on 16 vCPUs (AMD EPYC, Intel Xeon).", "search for the lowest product with the learned potential PET-MAD and D3(BJ) (187 atoms): 1,279 s on 16 vCPUs (AMD EPYC).", "r²SCAN+rVV10 relaxation of a molecule in our DFT code, with the learned potential PET-MAD choosing the steps, 2 runs (17 atoms): 36 to 42 s each on 8 vCPUs (AMD EPYC).", "r²SCAN+rVV10 single point of a molecule in our DFT code, with a search for lower electronic states, 2 runs (17 atoms): 62 to 91 s each on 8 vCPUs (AMD EPYC, Intel Xeon).", "rev-vdW-DF2 single point in our DFT code, with a search for lower electronic states, 2 runs (138 to 170 atoms): 109 to 226 s each on 16 vCPUs (AMD EPYC, Intel Xeon).", "RPBE single point in our DFT code, with a search for lower electronic states, 2 runs (138 to 170 atoms): 71 to 191 s each on 16 vCPUs (Intel Xeon).", "HSE06-D3(BJ) single point in our DFT code, with a search for lower electronic states (170 atoms): 28 s on one H100.", "ωB97M-V single point in our DFT code, with a search for lower electronic states (170 atoms): 83 s on one H100.", "rev-vdW-DF2 single point of a molecule in our DFT code, with a search for lower electronic states (49 atoms): 31 s on 16 vCPUs (AMD EPYC).", "RPBE single point of a molecule in our DFT code, with a search for lower electronic states (49 atoms): 17 s on 16 vCPUs (AMD EPYC).", "HSE06-D3(BJ) single point of a molecule in our DFT code, with a search for lower electronic states (49 atoms): 14 s on one H200.", "ωB97M-V single point of a molecule in our DFT code, with a search for lower electronic states (49 atoms): 24 s on one H200.", "rev-vdW-DF2 single point of a molecule in our DFT code, with a search for lower electronic states (17 atoms): 21 s on 8 vCPUs (AMD EPYC).", "RPBE single point of a molecule in our DFT code, with a search for lower electronic states (17 atoms): 20 s on 8 vCPUs (AMD EPYC).", "HSE06-D3(BJ) single point of a molecule in our DFT code, with a search for lower electronic states (17 atoms): 61 s on 8 vCPUs (AMD EPYC).", "ωB97M-V single point of a molecule in our DFT code, with a search for lower electronic states (17 atoms): 248 s on 8 vCPUs (Intel Xeon).", "HSE06-D3(BJ) single point in our DFT code, with a search for lower electronic states (138 atoms): 640 s on 16 vCPUs (Intel Xeon).", "a run of our DFT code that needed more memory (138 atoms): 2,280 s on 16 vCPUs (Intel Xeon).", "ωB97M-V single point in our DFT code, with a search for lower electronic states (138 atoms): 3,072 s on 32 vCPUs (AMD EPYC 9755).", "rev-vdW-DF2 single points on 4 structures in our DFT code, with a search for lower electronic states (187 atoms): 510 s on 16 vCPUs (Intel Xeon).", "RPBE single points on 4 structures in our DFT code, with a search for lower electronic states (187 atoms): 677 s on 16 vCPUs (Intel Xeon).", "HSE06-D3(BJ) single points on 4 structures in our DFT code, with a search for lower electronic states (187 atoms): 96 s on one H100.", "ωB97M-V single points on 4 structures in our DFT code, with a search for lower electronic states (187 atoms): 345 s on one H100.", "r²SCAN+rVV10 force constants by finite differences in our DFT code, 6 runs (49 to 187 atoms): 683 to 4,730 s each on 16 vCPUs (AMD EPYC, Intel Xeon).", "r²SCAN+rVV10 force constants by finite differences in our DFT code (17 atoms): 260 s on 8 vCPUs (AMD EPYC)."]}